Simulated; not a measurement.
{"formula": "La2Ni3PdSb4", "space_group": "P-4m2", "property": "plasma frequency and Fermi velocity", "method": {"name": "r²SCAN", "program": "The DFT code and BoltzTraP2 26.3.1", "known_error": "In our tests on 28 metals, its plasma frequencies missed the measured ones by 13% in the median and were mostly too high, most of all in the magnets Fe and FeSn, at 1.7 and 2.6 times the measured."}, "notes": ["BoltzTraP2 interpolated the bands from 1575 irreducible k-points. The sums over the Fermi surface are at 300 K, without spin–orbit coupling. The plasma frequency is Drude's, unscreened. All electrons are taken to have one mean free path λ, which isn't calculated. Correlations that make electrons heavier are left out."], "values": {"plasma_frequency_eV": 3.56, "rms_fermi_velocity_1e5_m_per_s": 5.31, "resistivity_times_mean_free_path_1e-16_ohm_m2": 21.9, "lowest_plasma_frequency_eV": 2.79, "highest_plasma_frequency_eV": 3.88, "resistivity_times_mean_free_path_along_best_axis_1e-16_ohm_m2": 17.9, "resistivity_times_mean_free_path_along_worst_axis_1e-16_ohm_m2": 39.2}, "structure": {"cell": {"a": 4.561, "c": 10.041}, "sites": [["La", "2g", 0, 0.5, 0.2446], ["Ni", "1a", 0, 0, 0], ["Ni", "2g", 0, 0.5, 0.6152], ["Pd", "1b", 0.5, 0.5, 0], ["Sb", "1c", 0.5, 0.5, 0.5], ["Sb", "1d", 0, 0, 0.5], ["Sb", "2g", 0, 0.5, 0.8661]], "relaxed_in": "r²SCAN", "starting_structure": "a calculated one from the Alexandria database"}, "ground_state": {"method": "r²SCAN", "program": "dft", "energy_above_hull_meV_per_atom": 11, "magnetic_order": "none"}, "notes_on_the_results": {"notes": ["The plasma frequency is 3.88 eV in the ab plane and 2.79 along c, with a root mean square of 3.56. On their own k-mesh, these sums have 0.36 states per eV and atom at the Fermi level.", "The resistivity times λ is 17.9 × 10⁻¹⁶ Ω m² in the ab plane and 39.2 along c, with a harmonic mean of 21.9."]}, "run_times": {"this_property": ["r²SCAN single point with band energies (10 atoms, 216 k-points, bands at 50 k-points): 24 s on 4 vCPUs (AMD EPYC).", "r²SCAN single point with band energies, 9 runs (10 atoms, 216 k-points): from 14 s (bands at 105 k-points) to 49 s (bands at 605 k-points) on 16 vCPUs, summing to 5.4 min.", "BoltzTraP2, band interpolation and Boltzmann transport, 5 runs (10 atoms, 7 bands): from 3 s (50 irreducible k-points) to 17 s (1,575 irreducible k-points) on 4 vCPUs (Intel Xeon), summing to 33 s.", "Together these used 90 vCPU-minutes."]}}